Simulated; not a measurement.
{"formula": "BaGe(PO4)2", "space_group": "C2/m", "property": "lattice thermal conductivity", "of": {"temperature_K": 300}, "method": {"name": "the phonons' Boltzmann equation with three-phonon, four-phonon and isotope scattering, and wave-like tunnelling between branches, on forces from r²SCAN", "program": "The DFT code, phono3py 4.13 and FourPhonon 1.3, with our own scripts for the force constants", "known_error": "In our test of r²SCAN near 300 K on 44 crystals that are bonded in three dimensions, it lay typically 13% above single crystals' measured values and 50% above polycrystals', and one in ten was off by a factor of 2."}, "notes": ["The conductivity is a mean over directions, for the perfect lattice as it is at 0 K, whether or not that survives to this temperature.", "The force constants were fitted to the forces in 118 randomly displaced supercells, with Born charges found by perturbation theory with r²SCAN.", "The strongest bonds set the cubic forces' share, which says little of a loosely held atom.", "The carriers' medians are weighted by the heat that each mode carries, and that of the free path needn't be the product of the other two. These medians follow whichever modes still carry the heat, so more scattering can raise them.", "The carriers' speed along a direction is only its part that way, and the figures that name no direction are of the mean.", "Branches are counted from the lowest at each wavevector.", "The phonons' mesh has 630 wavevectors, and a listed mode's share of the heat is that of all its equivalent wavevectors together. The modes nearest Γ also stand for the longer waves that the mesh misses, so their shares, and those of the lowest frequencies, depend on the mesh. The four-phonon rates are sampled at random, so the lifetime and share of a mode that is scattered mostly that way can be far off.", "Tunnelling between branches is in the conductivity, and is left out of the shares of the heat and of the medians.", "The grains' walls are taken to scatter every phonon. The values by axis within one grain have the bulk crystal's tunnelling.", "An element's sites are numbered in the order in which the structure lists them.", "Wavevectors q are in the reciprocal axes of the conventional cell.", "The remaining notes are on the crystal's structure and ground state.", "The gap in r²SCAN is typically 20 to 30% too narrow, by our tests."], "structure": {"cell": {"a": 7.978, "b": 5.091, "c": 7.735, "beta": 95.07}, "sites": [["Ba", "2a", 0, 0, 0], ["Ge", "2c", 0, 0, 0.5], ["P", "4i", 0.3694, 0, 0.696], ["O", "4i", 0.2291, 0, 0.5493], ["O", "4i", 0.3174, 0, 0.8794], ["O", "8j", 0.0189, 0.253, 0.3244]], "relaxed_in": "r²SCAN", "starting_structure": "a measured one from the Crystallography Open Database"}, "values": {"conductivity_W_per_m_K": 3.5, "conductivity_by_axis_W_per_m_K": {"a": 3.0, "b": 5.0, "c": 2.4}, "principal_conductivities_W_per_m_K": [2.2, 3.1, 5.0], "isotopically_pure_conductivity_W_per_m_K": 3.5, "conductivity_in_100_nm_grains_W_per_m_K": 2.8, "conductivity_by_axis_within_one_100_nm_grain_W_per_m_K": {"a": 2.4, "b": 4.3, "c": 1.7}, "frequency_below_which_heat_is_carried_in_100_nm_grains_cm-1": {"50%": 113, "90%": 354}, "percent_of_heat_by_the_lowest_three_branches_in_100_nm_grains": 41, "lattice_thermal_diffusivity_mm2_per_s": 1.7, "isochoric_heat_capacity_MJ_per_m3_K": 2.07, "heat_carriers": {"median_free_path_nm": 7.1, "median_speed_km_per_s": 2.9, "median_lifetime_ps": 2.7, "percent_of_heat_capacity_that_carries_half_the_heat": 2.8}, "heat_carriers_along_the_best_direction": {"median_speed_km_per_s": 2.7, "median_lifetime_ps": 1.7, "percent_of_heat_capacity_that_carries_half_the_heat": 2.7}, "heat_carriers_along_the_worst_direction": {"median_speed_km_per_s": 1.9, "median_lifetime_ps": 5.4, "percent_of_heat_capacity_that_carries_half_the_heat": 0.43}, "frequency_below_which_heat_is_carried_cm-1": {"50%": 85, "90%": 326}, "percent_of_heat_by_frequency_cm-1": {"0 to 50": 29, "50 to 100": 26, "100 to 150": 12, "150 to 200": 8, "200 to 250": 8, "250 to 300": 5, "300 to 350": 4, "350 to 400": 3, "400 to 450": 2, "over 450": 4}, "percent_of_heat_by_branch": {"1": 13, "2": 21, "3": 18, "4": 6, "5": 6, "6": 4, "7 to 36": 32}, "modes_that_carry_the_most_heat": [{"branch": 3, "at": "q = (0, 0, 1/7)", "equivalent_wavevectors": 2, "frequency_cm-1": 36, "speed_km_per_s": 5.8, "lifetime_ps": 30, "percent_of_heat": 3.9}, {"branch": 2, "at": "q = (0, 1/9, 0)", "equivalent_wavevectors": 2, "frequency_cm-1": 27, "speed_km_per_s": 3.6, "lifetime_ps": 60, "percent_of_heat": 3.8}, {"branch": 3, "at": "q = (1/5, 0, 0)", "equivalent_wavevectors": 2, "frequency_cm-1": 45, "speed_km_per_s": 5.1, "lifetime_ps": 16, "percent_of_heat": 2.4}, {"branch": 3, "at": "q = (0, 1/9, 0)", "equivalent_wavevectors": 2, "frequency_cm-1": 54, "speed_km_per_s": 6.1, "lifetime_ps": 12, "percent_of_heat": 2.2}, {"branch": 1, "at": "q = (1/5, 0, −1/7)", "equivalent_wavevectors": 2, "frequency_cm-1": 33, "speed_km_per_s": 3.1, "lifetime_ps": 46, "percent_of_heat": 2.1}, {"branch": 2, "at": "q = (1/5, 0, 0)", "equivalent_wavevectors": 2, "frequency_cm-1": 30, "speed_km_per_s": 3.2, "lifetime_ps": 33, "percent_of_heat": 2.0}, {"branch": 3, "at": "q = (1/5, 1/9, 0)", "equivalent_wavevectors": 4, "frequency_cm-1": 67, "speed_km_per_s": 4.4, "lifetime_ps": 8.7, "percent_of_heat": 1.5}, {"branch": 3, "at": "q = (1/5, 0, −1/7)", "equivalent_wavevectors": 2, "frequency_cm-1": 59, "speed_km_per_s": 5.5, "lifetime_ps": 10, "percent_of_heat": 1.5}], "heat_capacity_weighted_anharmonic_linewidth_percent_of_frequency": 2.3, "cubic_forces_at_classical_thermal_displacements_percent_of_harmonic": 13, "four_phonon_percent_of_heat_carrying_phonons_scattering": 17, "tunnelling_percent_of_conductivity": 7}, "ground_state": {"method": "r²SCAN", "program": "dft", "energy_above_hull_meV_per_atom": 0, "magnetic_order": "none"}, "notes_on_the_results": {"notes": ["The direction of the lowest principal value lies 20° from the normal to a and b.", "The conductivity would be 24% higher without four-phonon scattering, and 1% lower in the relaxation-time approximation.", "Our own correction for the longest sound waves, which phono3py's mesh samples poorly, gives 12% of the conductivity.", "Tunnelling isn't calculated again for the mean values without four-phonon scattering, with one isotope of each element and in grains, but is held at 0.24 W/(m K).", "By the fitted force constants, the lowest optical mode at Γ is 78 cm⁻¹, moving the atoms mostly along a, with 64% of its kinetic energy on Ba, 15% on O and 13% on Ge; and the lowest mode of the waves that double the cell, at q = (1, 0, 1/2), is 36 cm⁻¹, moving the atoms mostly along b, with 67% of its kinetic energy on Ba and 31% on O (26% on O3). Under 40 cm⁻¹ the fit can be off by tens of cm⁻¹, and can hide a weak instability.", "A separate calculation of its harmonic spectrum, by frozen waves, found no imaginary mode at its own wavevectors."]}, "run_times": {"this_property": ["Drawing of randomly displaced supercells: 2 s on 4 vCPUs (AMD EPYC).", "r²SCAN single point, 74 runs: from 10 s (36 atoms, 6 k-points) to 29 s (48 atoms, 2×2×2 k-mesh) on 4 vCPUs (AMD EPYC), summing to 21 min.", "r²SCAN single point, 48 runs: from 7 s to 15 s (both of those: 60 atoms, 2×2×2 k-mesh) on 16 vCPUs (AMD EPYC), summing to 8.0 min.", "r²SCAN DFPT permittivity and Born charges with their ground state (12 atoms, 64 k-points, further k-points of its own for the field's response): 10 s on 16 vCPUs (AMD EPYC).", "phono3py and FourPhonon, phonon Boltzmann transport with three-phonon scattering and randomly sampled four-phonon processes, after a fit of force constants to given forces (12 atoms, 630 three-phonon q-points): 7.1 min on 16 vCPUs (AMD EPYC).", "Together these used 5.5 vCPU-hours."]}}